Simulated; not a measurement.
{"formula": "CsCo2Se2", "space_group": "I4/mmm", "property": "band gap", "method": {"name": "HSE06, without phonons or spin–orbit coupling", "program": "dft", "known_error": "In our tests on 44 magnetic insulators of 3d metals, HSE06 missed the measured gap, mostly an edge of absorption, by 0.7 eV on average, and was usually too wide."}, "notes": ["Whether the gap is direct is judged in the zone of the magnetic cell, which is 4 times as large as the crystal's primitive cell and folds its bands.", "HSE06 can open a false gap in a magnetic chalcogenide, pnictide or intermetallic compound of V, Cr, Fe, Co or Ni that is really a metal, or make a real gap far too wide: in one of our tests three times the measured one.", "The remaining notes are on the crystal's structure and ground state.", "r²SCAN's large moments can open a gap in a chalcogenide or pnictide of Fe, Co or Ni that is really a metal, as FeSe is, though a real gap may also be over twice as wide.", "r²SCAN can choose the wrong magnetic order, or give one to a crystal that really has none.", "r²SCAN puts the magnetic metals Cr, Fe and Co too low in energy beside many of their compounds, so this crystal's energy above the hull may be too high."], "caution": "The crystal's structure or ground state is in some doubt; see the notes after the results.", "structure": {"cell": {"a": 3.894, "c": 15.404}, "sites": [["Cs", "2a", 0, 0, 0], ["Co", "4d", 0, 0.5, 0.25], ["Se", "4e", 0, 0, 0.3464]], "relaxed_in": "r²SCAN", "starting_structure": "a calculated one from the Materials Project"}, "values": {"band_gap_eV": 1.37, "gap_type": "indirect", "least_direct_gap_eV": 1.4}, "ground_state": {"method": "r²SCAN", "program": "dft", "energy_above_hull_meV_per_atom": 68, "band_gap_eV": 0.42, "magnetic_order": "antiferromagnetic"}, "notes_on_the_results": {"notes": ["HSE06 was started in more than one way, since it can stay in whichever state of an open shell it begins with.", "The run that is given began from a filling of the orbitals that a search in PBEsol+U had found, with a U on the d or f orbitals in its semilocal first stage alone.", "It ends 9.4 meV per atom below the state that HSE06 reaches from r²SCAN's moments alone, on the same structure.", "Its orbitals have less symmetry than the structure, which wasn't relaxed in that state.", "A distortion would probably widen the gap, and an edge may lie at only some of the k-points that the structure makes equivalent.", "The remaining notes are on the crystal's structure and ground state.", "In its magnetic order, a distortion strains the crystal by up to 0.4% and shifts atoms by up to 0.09 Å, which is averaged out in the structure that is given."]}, "run_times": {"this_property": ["HSE06 single point with band energies (20 atoms, 24 k-points, bands at 3 k-points, spin-polarised): 1.7 min on 32 vCPUs (AMD EPYC).", "PBEsol+U single point (20 atoms, 9 k-points, spin-polarised): 94 s on 4 vCPUs (Intel Xeon).", "PBEsol+U search for the lowest filling of the orbitals (20 atoms, 9 k-points, spin-polarised, light settings): 17 min on 4 vCPUs (Intel Xeon).", "PBEsol+U single point (20 atoms, 9 k-points, spin-polarised): 12 s on 16 vCPUs (Intel Xeon).", "HSE06 single point with band energies (20 atoms, 24 k-points, bands at 3 k-points, spin-polarised): 8.8 min on 32 vCPUs (Intel Xeon).", "Together these used 6.8 vCPU-hours."]}}